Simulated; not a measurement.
{"formula": "Yb2PdGe6", "space_group": "Amm2", "property": "relaxed structure and formation energy", "method": {"name": "r²SCAN", "program": "dft", "known_error": "On alloys and other crystals with few anions or none in our tests, it missed measured formation enthalpies by 0.05 eV per atom and volumes by 1.5% on average. Its competing phases and elements may have used any of our builds. Put on one zero, their energies agreed within 0.13 meV per atom in nine of ten, but about one magnetic run in fifty ended in another state."}, "notes": ["A learned potential took the relaxation's first steps, and DFT finished it. No distortion of lower symmetry was looked for, except any that an order of spins or orbitals brings, so the crystal may be unstable against one.", "The values with spin–orbit coupling rest on a further run, with no atom moved. All the others leave it out.", "The hull is built from a list of measured and predicted phases of these elements, in the same method. Most of those were relaxed by a learned potential and then loosely by DFT, which in a few left the potential's cell as it was.", "In our tests the cohesive energies of 22 transition metals missed by 0.4 eV per atom on average, and a compound carries its elements' errors in proportion.", "The states at the Fermi level are averaged over about 0.1 eV.", "A label such as Yb1 counts that element's sites, in the structure's order.", "The formation energy is relative to fcc Yb, fcc Pd (ferromagnetic in r²SCAN, unlike the real metal; the moments lower that metal by about 10 meV per Pd atom) and diamond Ge.", "A real form can lie above another if it is made at high pressure or temperature. DFT can also misrank two forms, as r²SCAN puts rutile above anatase, and hcp Co above bcc.", "r²SCAN binds trivalent Yb too weakly, by about 0.6 eV for each Yb atom beyond its usual error, and divalent YbCl₂ by 0.4, in our tests against measurement. It also puts Yb's filled 4f levels too high, which narrows the gap of a compound of divalent Yb or closes it."], "caution": "Some of these results are doubtful; see the notes after them.", "values": {"formation_energy_eV_per_atom": -0.434, "energy_above_hull_meV_per_atom": 94, "cohesive_energy_eV_per_atom": 3.93, "band_gap_eV": 0.0, "states_at_fermi_level_per_eV_per_atom": 0.63, "unenhanced_sommerfeld_coefficient_mJ_per_K2_per_mol_of_atoms": 1.48, "density_g_per_cm3": 8.17, "volume_Å3_per_atom": 20.05, "magnetic_order": "none", "formation_energy_with_spin_orbit_eV_per_atom": -0.442, "band_gap_with_spin_orbit_eV": 0.0, "states_at_fermi_level_with_spin_orbit_per_eV_per_atom": 1.31, "dimensions_of_bonding": 3, "is_polar": true, "nearest_neighbours_Å": {"Pd–Ge": 2.45, "Ge–Ge": 2.47, "Yb–Ge": 3.01}, "neighbours": {"Yb1": "10 Ge (4 at 3.08, 4 at 3.36 and 2 at 3.46 Å) and 4 Pd at 3.13 Å", "Yb2": "10 Ge (4 at 3.01, 4 at 3.03 and 2 at 3.19 Å)", "Pd": "5 Ge (1 at 2.45, 2 at 2.48 and 2 at 2.50 Å) and 4 Yb at 3.13 Å", "Ge1 and Ge3": "5 Ge (1 at 2.47 and 4 at 2.86 Å), 2 Pd at 2.48 to 2.50 Å and 2 Yb at 3.36 to 3.46 Å", "Ge2 and Ge4": "5 Ge (1 at 2.47 and 4 at 2.86 Å) and 2 Yb at 3.03 Å", "Ge5": "1 Pd at 2.45 Å, 2 Ge at 2.49 Å and 6 Yb (4 at 3.08 and 2 at 3.19 Å)", "Ge6": "2 Ge at 2.49 Å (106° apart) and 6 Yb (4 at 3.01 and 2 at 3.36 Å)"}, "shortest_distances_of_other_pairs_Å": {"Yb–Yb": 3.96, "Pd–Pd": 3.96}, "lowest_mixture_of_other_formulas": [{"formula": "Yb2PdGe3", "space_group": "Fmmm", "share_of_atoms": 0.667, "formation_energy_eV_per_atom": -0.792, "structure_is_by_analogy": true}, {"formula": "Ge", "share_of_atoms": 0.333}], "energy_above_that_mixture_meV_per_atom": 94}, "measured": ["Measured on Yb2Ge6Pd (Cmce): volume 19.70 Å³/atom (293 K, diffraction)."], "structure": {"cell": {"a": 4.114, "b": 3.964, "c": 22.131}, "sites": [["Yb", "2a", 0, 0, 0], ["Yb", "2a", 0, 0, 0.3376], ["Pd", "2b", 0.5, 0, 0.5583], ["Ge", "2a", 0, 0, 0.6226], ["Ge", "2a", 0, 0, 0.7342], ["Ge", "2b", 0.5, 0, 0.1256], ["Ge", "2b", 0.5, 0, 0.2372], ["Ge", "2b", 0.5, 0, 0.4477], ["Ge", "2b", 0.5, 0, 0.8798]], "relaxed_in": "r²SCAN", "before_relaxation": {"source": "a calculated one from the Materials Project", "space_group": "Amm2", "cell": {"a": 4.215, "b": 3.947, "c": 22.61}, "sites": [["Yb", "2a", 0, 0, 0], ["Yb", "2a", 0, 0, 0.3365], ["Pd", "2b", 0.5, 0, 0.5544], ["Ge", "2a", 0, 0, 0.6186], ["Ge", "2a", 0, 0, 0.7287], ["Ge", "2b", 0.5, 0, 0.1229], ["Ge", "2b", 0.5, 0, 0.2338], ["Ge", "2b", 0.5, 0, 0.4458], ["Ge", "2b", 0.5, 0, 0.8794]]}}, "notes_on_the_results": {"notes": ["Another structure of this formula, a measured one (COD 8100654) in space group Cmce, lies 92 meV per atom below the crystal. That structure has a formation energy of −0.525 eV per atom and 20.0 Å³ per atom, and is listed with 36 atoms in its primitive cell. On its own mesh of k-points, that structure's gap is zero in r²SCAN.", "The relaxed crystal is itself among the listed phases, one from the Materials Project, and the Materials Project or the COD lists a sample in its space group.", "No lower state came from starting with parallel or opposed spins.", "Spin–orbit coupling's change in the states at the Fermi level is so large that it may come from a sharp peak in the density of states, and is then unreliable."]}, "run_times": {"relaxation_and_ground_state": ["r²SCAN single point, 10 runs (9 atoms): from 16 s (200 k-points, light settings) to 45 s (560 k-points) on 4 vCPUs (AMD EPYC), summing to 4.6 min.", "r²SCAN single point, 4 runs (18 atoms, spin-polarised, light settings): from 21 s (135 k-points) to 99 s (144 k-points) on 16 vCPUs (AMD EPYC), summing to 3.1 min.", "r²SCAN relaxation, 2 runs (9 atoms): 20 s (243 k-points, 6 steps) and 23 s (560 k-points, 4 steps) on 16 vCPUs (AMD EPYC).", "r²SCAN single point (9 atoms, 243 k-points, spin-polarised, light settings): 3.5 min on 4 vCPUs (AMD EPYC).", "r²SCAN single point with band energies (9 atoms, 240 k-points, bands at 254 k-points): 24 s on 16 vCPUs (AMD EPYC).", "r²SCAN single point with density of states (9 atoms, 100 k-points, 800-point k-mesh for the density of states): 47 s on 4 vCPUs (AMD EPYC).", "r²SCAN+SOC single point with density of states (9 atoms, 100 k-points, 800-point k-mesh for the density of states): 37 s on 16 vCPUs (AMD EPYC).", "Together these used 1.9 vCPU-hours."]}}